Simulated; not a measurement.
{"material": "amorphous SiO₂/largely crystalline HfO₂ with an oxide layer of 50% Mo and 50% Yb", "family": "dipole layers between amorphous silica and largely crystalline hafnia", "design": {"dopant": "Yb", "codopant": "Mo", "share": 50}, "added_cations_1e14_per_cm2": {"Mo": 3.63, "Yb": 3.63}, "method": "Learned potentials made this structure. NEP89 quenched the two films, and PET-MAD relaxed them, and then, with every mass set to 25 u, melted the middle of the stack at 5000 K, held it at 3200 K for 4.5 ps, cooled it to 1400 K in 9 ps and then to 100 K, and relaxed it. r²SCAN in VASP at 420 eV (PAW, Γ point, dipole correction) then relaxed it for up to 12 steps, towards 0.12 eV/Å. Atoms tagged 0 stayed where the potentials put them, and those tagged 2 moved as one body. A threshold shift is the vacuum step of a blank, which is the same stack with a layer of HfO₂, less this stack's. The learned potential is poor for open 4f shells, so it melted Lu in place of Yb, and only the DFT relaxation tells the two apart. There Yb is trivalent, with its 4f electrons held in the core, so their levels are left out of the gap. Our DFT code has no PAW file of Eu, Gd or Yb with 4f in the core, so VASP calculated these cells. The undoped ones are our DFT code's.", "check_against_measurements": "This method missed its check: for six elements, differences between mean shifts were 0.32 V off, where 0.25 was allowed and predicting no change gives 0.44. That supports a large change's direction, and not its size. The other quantities are unchecked. No measured shift was compared for Mo. No measured shift was compared for Yb.", "limits": "There is no silicon channel, gate metal or fixed charge, and the layer was put at the interface by hand. The potentials have no explicit long-range electrostatics. PET-MAD's energies favour large dipoles more than r²SCAN's do, so it probably exaggerates differences between layers. The slab's free faces can set its gap. The melt's height is fixed by an assumed volume for each oxide, which the added thickness mostly repeats.", "note": "This is one small glass. Its step scatters from glass to glass by 0.6 to 1.2 V, depending on the layer, so only the mean of many is a prediction. A state's shares are of its weight inside VASP's PAW spheres, and another division would give other shares.", "zero_of_the_shifts": "The blank only adds HfO₂ to HfO₂, which should shift nothing, yet its vacuum step lies 0.26 ± 0.05 V from that of the stack with no layer, for an unknown cause. So the zero of these shifts is unsure by about that much, and those from the blank were mostly more negative than the measured ones. This layer's mean shift is negative from the blank and positive from the stack with no layer, so the calculation doesn't show which way it moves a threshold.", "threshold_shift_of_all_cells_V": {"mean": -0.118, "standard_error": 0.078, "cells": 128, "mean_from_the_stack_with_no_layer": 0.147}, "r2SCAN": {"vacuum_step_hafnia_less_silica_eV": -0.01, "slab_gap_eV": 0.946, "highest_filled_state_shares": {"O": 0.92, "Si": 0.0, "Hf": 0.08, "Yb": 0.0, "Mo": 0.0}, "lowest_empty_state_shares": {"O": 0.26, "Si": 0.0, "Hf": 0.02, "Yb": 0.0, "Mo": 0.72}, "threshold_shift_V": -1.549, "largest_force_left_eV_per_angstrom": 0.323, "dopants": {"Mo": {"effective_coordination_number": 4.15, "oxygen_bond_angstrom": 1.817, "share_of_its_oxygens_on_Si": 0.31, "share_of_its_oxygens_on_Hf": 0.31}, "Yb": {"effective_coordination_number": 5.46, "oxygen_bond_angstrom": 2.184, "share_of_its_oxygens_on_Si": 0.28, "share_of_its_oxygens_on_Hf": 0.67}}, "Si_O_Si_bridges": 40, "oxygens_on_one_Si": 16, "O_O_bonds": 0}, "structure_from_the_learned_potentials": {"cell_angstrom": [10.5, 10.5, 30.0], "elements": "O O Si O O O O Si Si O O Si O O O Si O O Si Si Si O O Si O O O Si O O Si Si O O O O O Si Si O O O Si Si O O Si O O Si O O O O O O O O O Si O Si Si O O O O Si Si O O Si O Hf O Hf O Hf Hf O O Hf Hf O O O O Hf O O O O O O O Hf O Hf O Hf O Hf O O Hf O O Hf O O O Hf O Hf O O O O O Hf O O O Hf O O O O Hf Hf O Hf Hf Hf O O O Hf O O O O O Hf O Yb Mo O Yb O O O O O O Mo O Yb O O O O O Yb O O Mo O O Mo", "tags": "01110100010100111001001000001100110001001010111011101010000110101111011111221112112122221122211211111212211122222222111112111212122112122221122211111111111111111111111111", "positions_angstrom": [[2.293, 9.936, 7.24], [5.459, 0.258, 10.672], [6.294, 7.802, 12.436], [2.621, 5.497, 10.828], [10.026, 10.475, 7.445], [7.301, 8.515, 16.028], [7.614, 9.796, 6.136], [3.198, 8.731, 6.646], [0.568, 2.601, 8.713], [6.117, 3.886, 12.549], [9.346, 1.275, 5.348], [4.469, 10.19, 11.781], [1.461, 1.271, 8.721], [9.196, 4.045, 5.48], [0.468, 4.522, 11.965], [6.474, 6.19, 9.9], [7.412, 8.569, 13.303], [6.15, 9.936, 8.292], [1.002, 10.329, 8.139], [7.415, 3.883, 11.564], [3.392, 6.002, 7.522], [3.493, 7.612, 7.798], [7.392, 2.486, 10.813], [0.441, 7.893, 5.845], [5.853, 1.203, 6.33], [0.282, 7.858, 7.487], [1.754, 5.787, 7.588], [6.083, 5.442, 6.787], [9.6, 8.981, 14.51], [3.037, 9.855, 11.176], [0.398, 6.431, 8.297], [9.341, 2.633, 6.269], [5.061, 5.758, 10.527], [1.252, 3.836, 9.488], [2.081, 8.043, 5.573], [0.166, 2.857, 7.171], [4.703, 9.292, 6.164], [3.882, 4.778, 10.125], [6.062, 10.117, 6.675], [10.09, 9.16, 5.264], [4.092, 3.338, 10.906], [6.029, 2.026, 8.791], [1.105, 5.032, 10.584], [9.2, 10.286, 6.04], [0.889, 9.624, 9.681], [1.36, 9.602, 15.26], [1.444, 10.19, 11.136], [9.614, 5.577, 7.702], [9.27, 1.164, 11.932], [4.6, 0.755, 17.745], [7.96, 0.313, 9.742], [6.267, 6.156, 8.23], [5.919, 6.421, 13.262], [4.55, 5.86, 6.321], [1.328, 1.278, 11.419], [10.116, 6.56, 5.333], [7.469, 5.895, 6.014], [5.995, 3.833, 6.791], [8.076, 2.392, 7.249], [6.386, 0.548, 9.417], [5.026, 8.838, 12.443], [9.087, 5.544, 6.125], [8.667, 1.528, 10.509], [3.85, 4.76, 8.491], [0.806, 9.458, 12.488], [0.244, 1.032, 14.146], [6.754, 7.518, 10.852], [0.363, 9.928, 13.989], [6.465, 2.39, 7.273], [7.529, 5.058, 10.433], [0.362, 6.311, 9.889], [7.941, 9.185, 14.722], [6.616, 4.716, 20.987], [7.941, 0.622, 20.626], [4.668, 0.545, 22.726], [8.16, 1.806, 24.305], [10.001, 4.621, 21.006], [9.494, 2.967, 18.547], [2.854, 3.299, 19.445], [6.406, 2.958, 24.734], [0.111, 3.652, 14.347], [0.182, 2.346, 12.637], [9.906, 4.392, 23.203], [4.426, 1.043, 12.818], [4.667, 5.794, 22.721], [9.913, 0.516, 24.68], [1.156, 0.55, 22.722], [4.662, 7.054, 24.303], [8.732, 3.844, 12.539], [3.119, 0.266, 17.377], [9.916, 8.207, 24.732], [8.163, 8.522, 22.919], [4.665, 8.521, 22.914], [6.329, 9.941, 21.148], [7.494, 2.343, 18.211], [4.661, 1.807, 24.305], [1.124, 2.196, 18.84], [3.329, 6.14, 18.001], [2.366, 5.304, 16.121], [7.539, 1.687, 16.199], [2.717, 4.395, 21.095], [1.158, 1.807, 24.304], [9.83, 9.937, 21.056], [1.157, 3.274, 22.913], [1.159, 7.058, 24.299], [2.821, 1.772, 20.776], [6.358, 1.988, 20.634], [6.279, 3.6, 19.375], [6.416, 0.516, 24.677], [4.66, 3.268, 22.911], [2.909, 5.765, 24.665], [9.913, 9.644, 23.206], [8.156, 5.8, 22.722], [2.908, 4.388, 23.2], [8.157, 3.273, 22.915], [1.151, 5.798, 22.719], [2.217, 7.685, 17.329], [1.729, 4.87, 18.792], [3.033, 9.814, 20.939], [9.595, 8.673, 19.285], [10.192, 7.085, 20.375], [2.91, 8.204, 24.731], [9.542, 1.676, 16.951], [4.654, 0.648, 20.696], [7.841, 7.406, 19.412], [6.411, 5.765, 24.678], [2.683, 7.013, 19.812], [6.41, 8.206, 24.736], [1.281, 5.82, 20.598], [6.416, 9.64, 23.208], [8.168, 0.549, 22.724], [0.969, 0.806, 20.509], [8.37, 5.811, 20.559], [6.409, 4.391, 23.205], [9.858, 8.319, 17.419], [9.908, 2.958, 24.732], [2.91, 0.515, 24.673], [8.162, 7.054, 24.306], [2.909, 2.956, 24.73], [1.824, 2.622, 16.218], [9.582, 1.859, 20.249], [1.162, 8.524, 22.908], [9.906, 5.766, 24.675], [2.913, 9.64, 23.206], [7.786, 0.3, 14.841], [3.039, 8.933, 18.917], [4.138, 2.864, 12.735], [4.496, 4.501, 18.756], [6.614, 8.5, 18.017], [8.09, 5.557, 14.378], [4.761, 7.491, 18.145], [5.72, 0.913, 16.638], [9.724, 2.348, 9.608], [7.024, 3.353, 15.221], [2.455, 2.952, 13.022], [1.036, 4.137, 15.862], [8.166, 4.53, 18.987], [0.651, 7.732, 16.002], [0.941, 9.981, 18.965], [10.29, 4.372, 17.087], [8.058, 10.019, 18.968], [4.52, 3.737, 14.249], [0.273, 6.05, 14.678], [1.045, 0.654, 16.917], [4.515, 2.019, 18.814], [9.468, 6.726, 12.321], [9.638, 5.444, 13.371], [5.535, 5.56, 15.822], [5.042, 10.086, 18.851], [6.265, 4.91, 14.454]]}, "structure_after_r2SCAN": {"cell_angstrom": [10.5, 10.5, 30.0], "elements": "O O Si O O O O Si Si O O Si O O O Si O O Si Si Si O O Si O O O Si O O Si Si O O O O O Si Si O O O Si Si O O Si O O Si O O O O O O O O O Si O Si Si O O O O Si Si O O Si O Hf O Hf O Hf Hf O O Hf Hf O O O O Hf O O O O O O O Hf O Hf O Hf O Hf O O Hf O O Hf O O O Hf O Hf O O O O O Hf O O O Hf O O O O Hf Hf O Hf Hf Hf O O O Hf O O O O O Hf O Yb Mo O Yb O O O O O O Mo O Yb O O O O O Yb O O Mo O O Mo", "tags": "01110100010100111001001000001100110001001010111011101010000110101111011111221112112122221122211211111212211122222222111112111212122112122221122211111111111111111111111111", "positions_angstrom": [[2.293, 9.936, 7.24], [5.676, 0.242, 10.742], [6.43, 7.851, 12.38], [2.64, 5.456, 10.834], [10.026, 10.475, 7.445], [7.627, 8.546, 15.79], [7.614, 9.796, 6.136], [3.198, 8.731, 6.646], [0.568, 2.601, 8.713], [6.117, 3.938, 12.513], [9.346, 1.275, 5.348], [4.586, 10.186, 11.757], [1.461, 1.271, 8.721], [9.196, 4.045, 5.48], [0.44, 4.439, 11.846], [6.469, 6.205, 9.882], [7.595, 8.682, 13.106], [6.15, 9.936, 8.292], [1.002, 10.329, 8.139], [7.406, 3.875, 11.506], [3.392, 6.002, 7.522], [3.493, 7.612, 7.798], [7.407, 2.432, 10.841], [0.441, 7.893, 5.845], [5.853, 1.203, 6.33], [0.282, 7.858, 7.487], [1.754, 5.787, 7.588], [6.083, 5.442, 6.787], [9.89, 8.93, 14.288], [3.219, 9.889, 10.988], [0.398, 6.431, 8.297], [9.341, 2.633, 6.269], [5.049, 5.814, 10.519], [1.306, 3.84, 9.413], [2.081, 8.043, 5.573], [0.166, 2.857, 7.171], [4.703, 9.292, 6.164], [3.918, 4.767, 10.131], [6.062, 10.117, 6.675], [10.09, 9.16, 5.264], [4.186, 3.338, 10.892], [6.029, 2.026, 8.791], [1.133, 5.004, 10.531], [9.2, 10.286, 6.04], [0.965, 9.589, 9.626], [1.767, 9.554, 14.918], [1.623, 10.202, 11.008], [9.614, 5.577, 7.702], [9.396, 1.172, 11.905], [5.073, 0.794, 17.158], [8.058, 0.355, 9.648], [6.267, 6.156, 8.23], [6.1, 6.456, 13.21], [4.55, 5.86, 6.321], [1.484, 1.283, 11.336], [10.116, 6.56, 5.333], [7.469, 5.895, 6.014], [5.995, 3.833, 6.791], [8.076, 2.392, 7.249], [6.461, 0.553, 9.404], [5.105, 8.825, 12.439], [9.087, 5.544, 6.125], [8.72, 1.531, 10.514], [3.85, 4.76, 8.491], [1.002, 9.405, 12.292], [0.549, 0.987, 14.022], [6.804, 7.537, 10.782], [0.63, 9.874, 13.8], [6.465, 2.39, 7.273], [7.485, 5.015, 10.354], [0.397, 6.309, 9.882], [8.269, 9.22, 14.502], [7.128, 4.604, 20.422], [8.452, 0.56, 19.932], [5.206, 0.388, 22.053], [8.698, 1.649, 23.632], [10.53, 4.395, 20.053], [10.059, 2.996, 18.319], [3.398, 3.218, 18.851], [6.944, 2.8, 24.061], [0.098, 3.619, 14.222], [0.346, 2.329, 12.571], [10.445, 4.235, 22.53], [4.442, 1.023, 12.799], [5.206, 5.637, 22.048], [10.452, 0.359, 24.006], [1.695, 0.393, 22.049], [5.2, 6.897, 23.629], [8.678, 3.876, 12.51], [3.585, 0.403, 16.763], [10.454, 8.05, 24.059], [8.702, 8.365, 22.246], [5.203, 8.364, 22.241], [6.882, 9.79, 20.413], [8.1, 2.032, 18.044], [5.199, 1.65, 23.632], [1.622, 2.188, 18.372], [4.026, 6.072, 17.458], [2.599, 5.44, 15.48], [8.112, 1.75, 15.935], [3.226, 4.344, 20.45], [1.696, 1.65, 23.631], [10.443, 9.766, 20.437], [1.695, 3.117, 22.24], [1.698, 6.9, 23.626], [3.378, 1.695, 20.187], [6.816, 1.87, 20.19], [6.766, 3.463, 18.887], [6.955, 0.359, 24.004], [5.198, 3.111, 22.237], [3.448, 5.608, 23.991], [10.451, 9.487, 22.533], [8.694, 5.643, 22.049], [3.447, 4.23, 22.527], [8.696, 3.116, 22.242], [1.69, 5.64, 22.046], [3.299, 7.696, 16.508], [2.41, 4.82, 18.105], [3.519, 9.74, 20.307], [10.208, 8.484, 18.777], [10.642, 6.932, 20.003], [3.449, 8.047, 24.057], [10.067, 1.833, 16.579], [5.172, 0.567, 20.081], [8.427, 7.315, 18.904], [6.949, 5.608, 24.005], [2.973, 7.038, 19.102], [6.949, 8.049, 24.063], [1.784, 5.727, 19.914], [6.954, 9.483, 22.535], [8.706, 0.392, 22.051], [1.543, 0.683, 19.937], [8.868, 5.698, 19.927], [6.947, 4.234, 22.532], [10.815, 7.718, 17.119], [10.446, 2.801, 24.059], [3.449, 0.358, 24.0], [8.7, 6.897, 23.633], [3.448, 2.799, 24.057], [2.264, 2.732, 15.799], [10.169, 1.699, 19.856], [1.701, 8.367, 22.235], [10.445, 5.609, 24.001], [3.452, 9.483, 22.532], [8.261, 0.352, 14.608], [3.527, 8.898, 18.269], [4.233, 2.857, 12.742], [5.071, 4.402, 18.206], [7.067, 8.5, 17.806], [8.203, 5.672, 14.401], [5.339, 7.36, 18.088], [6.227, 1.09, 16.133], [9.743, 2.418, 9.633], [7.27, 3.477, 15.145], [2.538, 3.063, 12.976], [1.329, 4.179, 15.531], [8.522, 4.426, 18.36], [1.51, 7.539, 15.525], [1.46, 9.952, 18.306], [10.744, 4.463, 16.874], [8.753, 9.876, 18.34], [4.692, 3.606, 14.29], [0.46, 6.052, 14.283], [1.497, 0.752, 16.411], [5.066, 1.98, 18.308], [9.355, 6.639, 12.114], [9.632, 5.439, 13.254], [5.578, 5.579, 15.743], [5.481, 10.062, 18.193], [6.408, 4.926, 14.393]]}, "run_times": ["melt and quench of 2 cells with the learned potential PET-MAD, 64 runs (170 atoms): 2,215 to 4,688 s each on 4 vCPUs (AMD EPYC, Intel Xeon).", "r²SCAN relaxation in VASP, 128 runs (170 atoms): 1,305 to 7,396 s each on 16 vCPUs (AMD EPYC, Intel Xeon).", "HSE06 single point in VASP, 4 runs (170 atoms): 1,923 to 3,424 s each on 16 vCPUs (AMD EPYC, Intel Xeon)."]}